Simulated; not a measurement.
{"formula": "YPO4", "space_group": "P2_1/c", "property": "electric field gradients and quadrupole couplings", "method": {"name": "r²SCAN", "program": "dft", "known_error": "In our tests on 74 crystals, 83 quadrupole couplings of various elements lay typically 10% from the measured ones, and within 25% four times in five, though small ones can be far off."}, "notes": ["The gradients are for atoms at rest. Vzz is the tensor's principal value of largest size. A coupling is the size of eQVzz/h, for the isotope's tabulated quadrupole moment Q (Stone, IAEA, INDC(NDS)-0833, 2021). A site's number counts its element's sites in the structure's order.", "The remaining notes are on the crystal's structure and ground state.", "The gap in r²SCAN is typically 20 to 30% too narrow, by our tests."], "values": {"sites": {"Y": {"Vzz_1e21_V_per_m2": 6.27, "asymmetry": 0.41}, "P": {"Vzz_1e21_V_per_m2": -1.06, "asymmetry": 0.48}, "O1": {"Vzz_1e21_V_per_m2": 7.55, "asymmetry": 0.31, "Vzz_axis": "towards a neighbouring P", "isotope": "17O", "quadrupole_coupling_size_MHz": 4.68, "highest_NQR_line_MHz": 1.38}, "O2": {"Vzz_1e21_V_per_m2": 8.37, "asymmetry": 0.39, "Vzz_axis": "towards a neighbouring P", "isotope": "17O", "quadrupole_coupling_size_MHz": 5.18, "highest_NQR_line_MHz": 1.51}, "O3": {"Vzz_1e21_V_per_m2": 7.72, "asymmetry": 0.3, "Vzz_axis": "towards a neighbouring P", "isotope": "17O", "quadrupole_coupling_size_MHz": 4.78, "highest_NQR_line_MHz": 1.41}, "O4": {"Vzz_1e21_V_per_m2": 8.35, "asymmetry": 0.35, "Vzz_axis": "towards a neighbouring P", "isotope": "17O", "quadrupole_coupling_size_MHz": 5.17, "highest_NQR_line_MHz": 1.51}}}, "structure": {"cell": {"a": 6.292, "b": 6.777, "c": 7.912, "beta": 126.18}, "sites": [["Y", "4e", 0.1887, 0.1522, 0.2816], ["P", "4e", 0.311, 0.6603, 0.1981], ["O", "4e", 0.1208, 0.6616, 0.6144], ["O", "4e", 0.1807, -0.0014, 0.7475], ["O", "4e", 0.3447, 0.5993, 0.028], ["O", "4e", 0.4054, 0.2085, 0.1178]], "relaxed_in": "r²SCAN", "starting_structure": "a calculated one from the Materials Cloud three-dimensional crystals database, as copied in the data set Massive Atomic Diversity"}, "ground_state": {"method": "r²SCAN", "program": "dft", "energy_above_hull_meV_per_atom": 38, "magnetic_order": "none"}, "notes_on_the_results": {"notes": ["By Löwdin's projections, O2's p orbital along the axis of Vzz holds 1.56 electrons, and the two across it 1.77 each on average; O3's p orbital along the axis of Vzz holds 1.56 electrons, and the two across it 1.76 each on average; O4's p orbital along the axis of Vzz holds 1.55 electrons, and the two across it 1.76 each on average. These counts move charge from anions to cations, so they compare only between sites with like neighbours, and to about 0.03 electron. In our tests such counts followed large changes of a gradient, but not always those of about 10%.", "The remaining notes are on the crystal's structure and ground state.", "The crystal lies 38 meV per atom above another structure of this formula, a measured one (COD 1530427) in space group I4_1/amd."]}, "run_times": {"this_property": ["r²SCAN single point with electric field gradients (24 atoms, 144 k-points): 8 s on 16 vCPUs (AMD EPYC).", "r²SCAN single point (24 atoms, 144 k-points): 12 s on 16 vCPUs (AMD EPYC).", "Together these used 5.3 vCPU-minutes."]}}